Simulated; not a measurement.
{"formula": "LiTl2PaS4", "space_group": "P2/m", "property": "electric field gradients and quadrupole couplings", "method": {"name": "r²SCAN+rVV10", "program": "dft", "known_error": "In our tests on 74 crystals, 83 quadrupole couplings of various elements lay typically 10% from the measured ones, and within 25% four times in five, though small ones can be far off."}, "notes": ["The gradients are for atoms at rest. Vzz is the tensor's principal value of largest size. A coupling is the size of eQVzz/h, for the isotope's tabulated quadrupole moment Q (Stone, IAEA, INDC(NDS)-0833, 2021). A site's number counts its element's sites in the structure's order. The gradients are calculated with harder PAW data than usual, which can change the gradients at elements other than Pa by about a tenth.", "Spin–orbit coupling is left out, which can move the gradients at and beside Tl and Pa. In our tests it moved some heavy elements' by next to nothing, and Bi's in Bi₂Se₃ by over half.", "The remaining notes are on the crystal's structure and ground state.", "Few compounds of Pa have been made, so a missing competing phase is likelier than usual.", "Without spin–orbit coupling, a narrow gap in r²SCAN+rVV10 of a compound of Sb, Te, Hg or Tl can be too wide as well as too narrow.", "With spin–orbit coupling a gap in r²SCAN+rVV10 is usually too narrow, so it needn't be nearer the real one than the gap without."], "caution": "Some of these results are doubtful; see the notes after them.", "values": {"sites": {"Li": {"Vzz_1e21_V_per_m2": -0.022, "asymmetry": 0.86, "isotope": "7Li", "quadrupole_coupling_size_MHz": 0.021, "highest_NQR_line_MHz": 0.012}, "Tl1": {"Vzz_1e21_V_per_m2": -8.71, "asymmetry": 0.33}, "Tl2": {"Vzz_1e21_V_per_m2": -7.15, "asymmetry": 0.59}, "Pa": {"Vzz_1e21_V_per_m2": 24.6, "asymmetry": 0.7, "Vzz_axis": "at 88° to its shortest bond (to S)"}, "S1": {"Vzz_1e21_V_per_m2": 2.09, "asymmetry": 0.85, "isotope": "33S", "quadrupole_coupling_size_MHz": 3.51, "highest_NQR_line_MHz": 1.95}, "S2": {"Vzz_1e21_V_per_m2": -2.22, "asymmetry": 0.92, "isotope": "33S", "quadrupole_coupling_size_MHz": 3.73, "highest_NQR_line_MHz": 2.11}}}, "structure": {"cell": {"a": 6.518, "b": 4.062, "c": 7.757, "beta": 106.9}, "sites": [["Li", "1a", 0, 0, 0], ["Tl", "1f", 0, 0.5, 0.5], ["Tl", "1g", 0.5, 0, 0.5], ["Pa", "1e", 0.5, 0.5, 0], ["S", "2m", 0.2691, 0, 0.8059], ["S", "2n", 0.2505, 0.5, 0.1986]], "relaxed_in": "r²SCAN+rVV10", "starting_structure": "a calculated one from the Alexandria database"}, "ground_state": {"method": "r²SCAN+rVV10", "program": "dft", "energy_above_hull_meV_per_atom": 0, "magnetic_order": "none"}, "notes_on_the_results": {"notes": ["Where the asymmetry is near 1, Vzz's sign and axis say little."]}, "run_times": {"this_property": ["r²SCAN+rVV10 single point with electric field gradients (8 atoms, 200 k-points, 800 eV cutoff): 89 s on 4 vCPUs (Intel Xeon)."]}}